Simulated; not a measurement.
{"formula": "NbPdP2", "space_group": "Pnma", "property": "relaxed structure and formation energy", "method": {"name": "r²SCAN", "program": "dft", "known_error": "On compounds other than oxides and halides in our tests, it missed measured formation enthalpies by 0.06 eV per atom and volumes by 1.6% on average. Its competing phases and elements may have used any of our builds. Put on one zero, their energies agreed within 0.13 meV per atom in nine of ten, but about one magnetic run in fifty ended in another state."}, "notes": ["A learned potential took the relaxation's first steps, and DFT finished it. No distortion of lower symmetry was looked for, except any that an order of spins or orbitals brings, so the crystal may be unstable against one.", "The hull is built from a list of measured and predicted phases of these elements, in the same method. Most of those were relaxed by a learned potential and then loosely by DFT, which in a few left the potential's cell as it was.", "In our tests the cohesive energies of 22 transition metals missed by 0.4 eV per atom on average, and a compound carries its elements' errors in proportion.", "The states at the Fermi level are averaged over about 0.1 eV.", "A label such as P1 counts that element's sites, in the structure's order.", "The formation energy is relative to bcc Nb, fcc Pd (ferromagnetic in r²SCAN, unlike the real metal; the moments lower that metal by about 10 meV per Pd atom) and black P (measured enthalpies usually start from red P or else from white P, which lies higher).", "Our list of phases has no other structure of this formula, so none was compared."], "values": {"formation_energy_eV_per_atom": -0.777, "energy_above_hull_meV_per_atom": 27, "cohesive_energy_eV_per_atom": 5.1, "band_gap_eV": 0.0, "states_at_fermi_level_per_eV_per_atom": 0.22, "unenhanced_sommerfeld_coefficient_mJ_per_K2_per_mol_of_atoms": 0.52, "density_g_per_cm3": 7.23, "volume_Å3_per_atom": 15.01, "magnetic_order": "none", "dimensions_of_bonding": 3, "is_polar": false, "nearest_neighbours_Å": {"Pd–P": 2.41, "Nb–P": 2.54}, "neighbours": {"Nb": "7 P (4 at 2.54, 2 at 2.61 and 1 at 2.69 Å), 3 Pd (1 at 2.95, 1 at 3.02 and 1 at 3.03 Å) and 4 Nb (2 at 3.39 and 2 at 3.48 Å)", "Pd": "5 P (2 at 2.41, 2 at 2.51 and 1 at 2.61 Å), 2 Pd at 2.86 Å and 3 Nb (1 at 2.95, 1 at 3.02 and 1 at 3.03 Å)", "P1": "2 Pd at 2.41 Å and 4 Nb at 2.54 Å", "P2": "3 Pd (2 at 2.51 and 1 at 2.61 Å), 3 Nb (2 at 2.61 and 1 at 2.69 Å) and 2 P at 2.66 Å"}, "lowest_mixture_of_other_formulas": [{"formula": "NbP", "space_group": "I4_1md", "share_of_atoms": 0.5, "formation_energy_eV_per_atom": -1.107, "structure_is_from": "the Materials Project"}, {"formula": "PdP2", "space_group": "C2/c", "share_of_atoms": 0.3, "formation_energy_eV_per_atom": -0.497, "structure_is_from": "the Materials Project"}, {"formula": "Pd3P", "space_group": "Pnma", "share_of_atoms": 0.2, "formation_energy_eV_per_atom": -0.509, "structure_is_from": "the Materials Project"}], "energy_above_that_mixture_meV_per_atom": 27}, "structure": {"cell": {"a": 5.638, "b": 3.386, "c": 12.581}, "sites": [["Nb", "4c", 0.0248, 0.25, 0.1689], ["Pd", "4c", 0.0315, 0.25, 0.4094], ["P", "4c", 0.147, 0.25, 0.7016], ["P", "4c", 0.1643, 0.25, 0.9646]], "relaxed_in": "r²SCAN", "before_relaxation": {"source": "a calculated one from the Alexandria database", "space_group": "Pnma", "cell": {"a": 5.661, "b": 3.402, "c": 12.639}, "sites": [["Nb", "4c", 0.0261, 0.25, 0.1688], ["Pd", "4c", 0.0328, 0.25, 0.4092], ["P", "4c", 0.1466, 0.25, 0.7024], ["P", "4c", 0.1636, 0.25, 0.9651]]}}, "notes_on_the_results": {"notes": ["Through its 7 P, Nb shares faces with 2 Nb and 1 Pd, edges with 4 Nb and 2 Pd, and corners with 4 Nb and 10 Pd. Through its 5 P, Pd shares a face with 1 Nb, edges with 2 Nb and 4 Pd, and corners with 10 Nb.", "The relaxed crystal is itself among the listed phases, one built by analogy with a form of NbNiP₂.", "No lower state came from starting with parallel spins.", "Its electrons could fill whole bands, but these overlap the next by at least 0.76 eV."]}, "run_times": {"relaxation_and_ground_state": ["The learned potential PET-MAD, first guess at the structure, which DFT may not use (16 atoms): 11 s on 4 vCPUs (AMD EPYC).", "r²SCAN single point, 2 runs (16 atoms): 14 s (140 k-points, light settings) and 19 s (40 k-points, spin-polarised) on 4 vCPUs (AMD EPYC).", "r²SCAN single point, 3 runs (16 atoms): from 8 s (140 k-points, spin-polarised, light settings) to 11 s (378 k-points) on 16 vCPUs (AMD EPYC), summing to 29 s.", "r²SCAN relaxation (16 atoms, 160 k-points, 6 steps): 13 s on 16 vCPUs (AMD EPYC).", "r²SCAN single point with band energies (16 atoms, 216 k-points, bands at 183 k-points): 19 s on 16 vCPUs (AMD EPYC).", "Together these used 19 vCPU-minutes."]}}